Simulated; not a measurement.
{"property": "XPS core-level shifts at a defect", "host": "silicon", "formula": "Si", "space_group": "Fd-3m", "defect": "C on a site of Si next to Zn on a site of Si", "symbol": "C_Si–Zn_Si(-2)", "charge": -2, "series": ["Core-level shifts of Zn in silicon", "Core-level shifts of C in silicon", "Core-level shifts of the host's atoms around a guest on a site of Si next to Zn on a site of Si in silicon"], "method": "Every value is calculated by DFT, and not measured, in the plane-wave PAW program VASP 6.6.1. The cell has 216 sites, on a lattice from r²SCAN in our DFT code, with one mean-value k-point, a cutoff of 410 eV, a finer grid for the density than usual and the PAW files C, Si_GW and Zn. The start is the lowest state of this charge in an earlier search of many sites, shapes and spins, in r²SCAN and HSE06. Its relaxation is in the meta-GGA r²SCAN, as a closed shell. That state's bonds, charges and core levels are used to choose at most three atoms, within 5.5 Å of the defect. On that structure, r²SCAN, the screened hybrid HSE06 and the GGA PBEsol give each one's binding energy as the difference of two total energies (ΔSCF), without and with a whole core hole. Its electron leaves the cell, the valence electrons relax, and the atoms and the other core electrons are held. The hole has no spin, and there is no spin–orbit coupling. Such an energy holds a constant of the PAW file, so only its shift is given, from a reference in the same supercell. Our own code aligns each cell with the perfect one by its far atoms' core levels, and takes out the potential of a charged defect's images, as Kumagai and Oba's point charges (Phys. Rev. B 89, 195205) in the crystal's calculated static permittivity. The warm-ups start from neutral atoms' density, which in a charged cell draws a harmless warning from VASP's mixer (BRMIX).", "definitions": "A positive shift is to a higher binding energy. It's that between two peaks of one sample, with one Fermi level, in the limit of few defects. A defect that moves the Fermi level also moves all the peaks together, which isn't counted. A charged defect's own potential is counted, with no screening by free carriers or by a nearby defect of the other sign. The initial-state part is from the Kohn–Sham core level in the ground state, and the screening part is the rest, which is negative where the electrons screen the hole better than at the reference. The final state is the one that an SCF with a closed shell reached, and there are no satellites, widths or intensities. Few atoms lie beside a dilute defect, so a shift doesn't show that its peak could be seen. A small v is a vacancy.", "lab_check": "This method missed its lab check, whose mark was a mean miss of 25%. On 36 shifts of a host's atom with one or two known bonds changed, r²SCAN's mean miss was 0.63 eV, or 56% of the measured shifts' mean size (59% in HSE06 and 52% in PBEsol). Of the 34 that were measured at 0.3 eV or more, it gave 33 the right sign and 1 almost no shift, but it gave the smaller shift of Si–H in silicon the wrong sign. All are lines of O, C, Si, Ge or As, so no metal's line was checked, and none was measured at a lone defect in a bulk crystal. They are of the same bond at a surface, at an interface or in a film, where its strain, screening and charge differ. Our shift was too large in 13 of the 14 where our defect was charged (mostly O–H), and too small in 15 of the 22 where it was neutral. On 6 shifts between two forms of a guest, mostly in heavily doped or implanted samples, r²SCAN's mean miss was 2.55 eV (89%), with every sign right. Most of that miss is from two shifts in SiO₂ between forms of opposite charge, which it made about 2.5 times too large.", "known_error": "In our tests in r²SCAN, a cell about twice as large moved 35 shifts at 16 charged defects by a mean 0.02 eV (1.5% of their mean size) and at most 0.08, and 12 shifts at 6 neutral ones by a mean 0.04 eV (6%) and at most 0.15, at a deep defect in silicon. A cutoff of 600 eV with harder PAW files for the light elements moved 20 shifts by a mean 0.01 eV (0.7%). Like atoms' core levels in the perfect cells differ by up to 0.04 eV, and mostly by under 0.01, so a shift of under 0.1 eV means little. Searching 61 defects again, with three times the random moves, found a lower state at 7 of their 183 stable charges (4%).", "notes": ["With one k-point, atoms that should be alike beside a deep defect in silicon can differ in their places and shifts, and the most shifted of them is the one given. ", "In our tests on a few gas molecules, the frozen core of this PAW file for Si made Si 2p shifts about 10% larger than all-electron ΔSCF's in PySCF with bonds to F or Cl, and about 20% with bonds to O."], "lines": [{"line": "Zn 2p", "atom": "Zn1", "which": "the defect's own Zn", "neighbours_in_r²SCAN": "1 C at 2.17 Å and 3 Si at 2.41 to 2.42 Å", "against": "the line of Zn_Si(-2) in the same crystal", "shift_eV": {"r²SCAN": 0.15, "HSE06": 0.17, "PBEsol": 0.11}, "agreement_between_methods": "The three methods agree on the sign. They span 0.06 eV, or 42% of their mean size.", "parts_in_r²SCAN_eV": {"initial_state": -0.24, "screening": 0.39}, "alignment_and_images_included_in_r²SCAN_eV": -0.02, "reference_sites_in_r²SCAN": [{"neighbours": "4 Si at 2.34 Å"}]}, {"line": "C 1s", "atom": "C2", "which": "the defect's own C", "neighbours_in_r²SCAN": "3 Si at 1.93 Å and 1 Zn at 2.17 Å", "against": "the line of C_Si(0) in the same crystal", "shift_eV": {"r²SCAN": -1.5, "HSE06": -1.55, "PBEsol": -1.38}, "agreement_between_methods": "The three methods agree on the sign. They span 0.17 eV, or 12% of their mean size.", "parts_in_r²SCAN_eV": {"initial_state": -1.54, "screening": 0.04}, "alignment_and_images_included_in_r²SCAN_eV": -0.44, "reference_sites_in_r²SCAN": [{"neighbours": "4 Si at 2.02 Å"}]}, {"line": "Si 2p", "atom": "Si6", "which": "the Si whose bonds the defect changes most, or one of several such, which is on or near a site of its own, 2.4 Å from the nearest part of the defect", "neighbours_in_r²SCAN": "3 Si at 2.34 to 2.36 Å and 1 Zn at 2.41 Å", "against": "the line of Si in the perfect crystal", "shift_eV": {"r²SCAN": -1.24, "HSE06": -1.27, "PBEsol": -1.12}, "agreement_between_methods": "The three methods agree on the sign. They span 0.15 eV, or 12% of their mean size.", "parts_in_r²SCAN_eV": {"initial_state": -1.2, "screening": -0.04}, "alignment_and_images_included_in_r²SCAN_eV": -0.46, "reference_sites_in_r²SCAN": [{"neighbours": "4 Si at 2.36 Å"}]}], "structure_in_r²SCAN": {"shape": "One Zn lies 0.41 Å from a 4-fold site of Si, with 1 C at 2.17 Å and 3 Si at 2.41 to 2.42 Å. One C lies on a 4-fold site of Si, with 3 Si at 1.93 Å and 1 Zn at 2.17 Å. Those two atoms are 2.17 Å apart.", "largest_force_eV_per_Å": 0.02, "triplet_above_the_closed_shell_at_this_structure_and_k_point_eV": 0.86, "nearest_and_most_shifted_atoms": {"columns": "atom, x, y and z (Å from the defect's middle), and initial-state shift (eV; C 1s, Si 2p and Zn 2p) from its own site in the perfect crystal, or for one of the defect's own atoms from its reference", "rows": ["Zn1 0.624 -0.629 -0.623 -0.24", "C2 -0.623 0.629 0.623 -1.54", "Si3 0.616 1.675 1.675 -0.06", "Si4 -1.675 1.675 -0.616 -0.06", "Si5 -1.672 -0.615 1.671 -0.08", "Si6 2.152 -2.145 0.469 -1.20", "Si7 -0.469 -2.144 -2.152 -1.20", "Si8 2.148 0.466 -2.148 -1.17", "Si9 -3.171 3.173 0.495 -0.50", "Si10 -0.495 3.173 3.171 -0.51", "Si11 -3.170 0.496 3.170 -0.51", "Si12 2.144 3.121 0.483 -0.46", "Si13 -0.483 3.121 -2.144 -0.46", "Si14 -3.117 -2.140 0.478 -0.46", "Si15 -0.478 -2.140 3.117 -0.46", "Si16 2.144 0.483 3.119 -0.46", "Si17 0.907 -3.567 1.846 -0.68", "Si18 -1.846 -3.567 -0.907 -0.68", "Si19 3.567 1.847 -0.903 -0.68", "Si20 3.571 -0.905 1.851 -0.68", "Si21 -1.851 -0.905 -3.571 -0.68"]}, "references": {"C_Si(0)": "One C lies on a 4-fold site of Si, with 4 Si at 2.02 Å.", "Zn_Si(-2)": "One Zn lies on a 4-fold site of Si, with 4 Si at 2.34 Å."}, "primitive_cell_Å": ["0.0000 2.7221 -2.7221", "-2.7221 -2.7221 0.0000", "0.0000 2.7221 2.7221"], "supercell_matrix": [[-3, -6, -3], [-3, 0, 3], [-3, 0, -3]], "nearest_image_Å": 16.3}, "run_times": ["r²SCAN relaxation in VASP, with core levels and a triplet's single point, 3 runs (216 atoms): 1,390 to 2,344 s each on 16 vCPUs (AMD EPYC, Intel Xeon).", "r²SCAN relaxation of the perfect cell in VASP, with core levels (216 atoms): 643 s on 16 vCPUs (AMD EPYC).", "r²SCAN single point in VASP, and its Bader charges in critic2 (216 atoms): 1,472 s on 16 vCPUs (AMD EPYC).", "r²SCAN single points without a core hole and with each, in VASP, from a semilocal warm-up, 4 runs (216 atoms): 660 to 3,130 s each on 16 vCPUs (AMD EPYC, Intel Xeon).", "HSE06 single point without a core hole, in VASP, from a semilocal warm-up, 4 runs (216 atoms): 1,165 to 1,962 s each on 16 vCPUs (AMD EPYC, Intel Xeon).", "HSE06 single point with a core hole, in VASP, from a semilocal warm-up, 6 runs (216 atoms): 1,392 to 3,546 s each on 16 vCPUs (AMD EPYC).", "PBEsol single points without a core hole and with each, in VASP, from a semilocal warm-up, 4 runs (216 atoms): 422 to 1,014 s each on 16 vCPUs (AMD EPYC).", "PBEsol single point without a core hole, in VASP, from a semilocal warm-up (216 atoms): 143 s on 16 vCPUs (Intel Xeon)."]}